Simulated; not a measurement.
{"formula": "PrNi2B2C", "space_group": "I4/mmm", "property": "orbital make-up of the electronic states", "method": {"name": "r²SCAN, with Löwdin's projections of the states", "program": "our DFT code", "known_error": "In our tests on 61 crystals, our DFT code and VASP agreed within 0.05 eV on a centre and 1 point on a share nine times in ten, but another choice of orbitals often changes a share by 10 to 60% of itself, and typically moves a centre by 0.1 eV, or by 0.3 for an early metal's d and 0.7 for a metal's p."}, "notes": ["Our DFT code projects the states on free atoms' orbitals, made orthogonal by Löwdin's method, and our own script averages over energy, so counts and shares are approximate.", "A shell's centre is the mean energy of the middle 80% of its filled states, over all its element's atoms, and its marks are the means around their 10% and 90% points. Its count includes its share of the bonds, so a formally empty shell has one too.", "Energies are from the Fermi level, and states are counted down to −12 eV, or −17 for Pr 5d, B 2p and C 2p. A shell may have gaps between its marks, so its centre is a mean and needn't be a level. Weight in a distant band can pull a mark far out, and the centre too.", "Densities of states are of both spins, and are converged to about 5%, except beside narrow peaks and in dips. Those at the Fermi level are averaged over about 0.1 eV, so beside a steep edge they take in its tail.", "The rest of the states lies in shells that aren't named, such as most elements' outer s, or in no orbital, as between the atoms. Most metals' empty p shells aren't projected on, so their neighbours' counts and shares take in part of that weight.", "The d shell of Pr is wide enough to take in part of the neighbours' states, so its weight in the filled states and at the Fermi level can be too high.", "The remaining notes are on the crystal's structure and ground state.", "Pr is calculated as trivalent, with its 4f electrons held in the core, so their moment and levels are left out. Its PAW file is pslibrary's, regenerated with an added f projector that was set by agreement with VASP."], "structure": {"cell": {"a": 3.717, "c": 9.913}, "sites": [["Pr", "2a", 0, 0, 0], ["Ni", "4d", 0, 0.5, 0.25], ["B", "4e", 0, 0, 0.3491], ["C", "2b", 0, 0, 0.5]], "relaxed_in": "r²SCAN", "starting_structure": "a calculated one from the Materials Project"}, "values": {"filled_shells": {"Pr 5d": {"electrons_per_atom": 2.1, "centre_eV": -3.62, "lower_mark_eV": -10.2, "upper_mark_eV": -0.7}, "Ni 3d": {"electrons_per_atom": 8.8, "centre_eV": -2.31, "lower_mark_eV": -4.3, "upper_mark_eV": -1.2}, "B 2p": {"electrons_per_atom": 2.6, "centre_eV": -4.64, "lower_mark_eV": -8.3, "upper_mark_eV": -2.1}, "C 2p": {"electrons_per_atom": 3.2, "centre_eV": -4.78, "lower_mark_eV": -9.6, "upper_mark_eV": -1.3}}, "states_at_the_fermi_level_per_eV_per_atom": 0.35, "mean_states_per_eV_per_atom_in_ranges_from_the_fermi_level": {"−1.5 to 0 eV": 0.46, "−0.3 to 0 eV": 0.41, "0 to 0.3 eV": 0.34, "0 to 1.5 eV": 0.34}, "shares_at_the_fermi_level_percent": {"Ni 3d": 52, "Pr 5d": 21, "B 2p": 17, "C 2p": 3, "the rest": 7}, "states_at_the_fermi_level_per_eV_per_atom_of_its_element": {"Pr 5d": 0.44, "Ni 3d": 0.55, "B 2p": 0.18, "C 2p": 0.065}}, "ground_state": {"method": "r²SCAN", "program": "our DFT code", "energy_above_hull_meV_per_atom": 0, "magnetic_order_without_4f_moments": "none"}, "notes_on_the_results": {"notes": ["Within 1.5 eV of the Fermi level the density of states, per eV and atom and averaged over about 0.1 eV, is highest (1.82) at the lower end of that range. Within 1.5 eV of the Fermi level it is lowest (0.16) at −0.60 eV."]}, "run_times": {"this_property": ["Our DFT code, r²SCAN single point with density of states (6 atoms, 10×10×10 k-mesh, 19×19×19 k-mesh for the density of states): 12 s on 16 vCPUs (AMD EPYC)."]}}